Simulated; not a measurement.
{"formula": "V5W5Cr2", "space_group": "C2/m", "property": "optical response and colour of a metal", "method": {"name": "r²SCAN", "program": "dft", "known_error": "In our tests on 21 metals, its reflectance near 633 nm missed the measured one by 4 percentage points in the median, but by 19 to 28 in copper, TiN and AuAl₂, and in an earlier test by 38 in VN."}, "notes": ["The spectrum is that of independent particles, without local fields or spin–orbit coupling. The free electrons' damping isn't calculated, but taken as 0.1 eV. The transitions between bands are smeared by 0.1 eV, and their lifetimes, which would smooth peaks and dips, are left out.", "A reflectance is a flat surface's at normal incidence, and the colour is that of its mirror reflection in daylight. They and ε are means over polarisations. The film is free-standing and has that mean ε, and the sunlight is AM1.5G. The sphere is far smaller than the wavelength, and a value for a range is a mean over photon energy.", "The lowest plasmon is taken as the first energy at which ε₁ rises through zero with an ε₂ under 2, or under 5 if that zero is sharp. The strongest peak of energy loss can lie far higher. Over 8 eV ε₁ often grazes zero, so the plasmon can be many eV wide, and another zero could have counted. Its energy hasn't been tested against measurement.", "The remaining notes are on the crystal's structure and ground state.", "r²SCAN puts the magnetic metals Cr, Fe and Co too low in energy beside many of their compounds, so one that has been made can seem unstable, most of all where that element is among its competing phases."], "values": {"unscreened_plasma_energy_of_free_electrons_eV": 5.42, "least_unscreened_plasma_energy_over_polarisations_eV": 4.94, "polarisation_of_plasmon_and_onset": "in the direction in which the crystal conducts best", "lowest_plasmon_eV": 11.02, "interband_onset_eV": null, "reflectance_percent": {"450 nm": 56, "550 nm": 58, "633 nm": 58, "650 nm": 58}, "permittivity_at_633_nm": {"ε1": 0.81, "ε2": 27}, "interband_ε2": {"0.5 eV": 104, "0.75 eV": 51, "1 eV": 38, "1.25 eV": 33, "1.5 eV": 30, "2 eV": 27, "3 eV": 19, "5 eV": 19}, "colour_CIELAB": {"L*": 81, "a*": -1, "b*": 2, "C*": 2}, "sunlight_absorbed_by_an_opaque_piece_percent": 36, "daylight_through_a_10_nm_film_percent": 16, "width_of_hyperbolic_range_eV": 0.0, "absorption_of_a_small_sphere_in_water_um2_per_um3": {"400 to 700 nm": 11, "700 to 1350 nm": 4.2}, "mean_interband_ε2_from_800_to_2500_nm": 45}, "structure": {"cell": {"a": 9.146, "b": 4.273, "c": 9.202, "beta": 110.19}, "sites": [["V", "2a", 0, 0, 0], ["V", "4i", 0.1627, 0, 0.4998], ["V", "4i", 0.2546, 0, 0.2538], ["W", "2d", 0, 0.5, 0.5], ["W", "4i", 0.3314, 0, 0.9973], ["W", "4i", 0.4152, 0, 0.7469], ["Cr", "4i", 0.0808, 0, 0.7492]], "relaxed_in": "r²SCAN", "starting_structure": "a calculated one from the Alexandria database"}, "ground_state": {"method": "r²SCAN", "program": "dft", "energy_above_hull_meV_per_atom": 62, "magnetic_order": "none"}, "notes_on_the_results": {"notes": ["The free electrons' plasma energy is 5.42 eV (5.9 along b, 5.4 at 49° from c and 4.9 at 29° from a). The plasmon is given for light polarised in the direction in which the crystal conducts best. That polarisation's ε₁ first rises through zero at 1.74 eV, but with an ε₂ of 29 that is too damped to count as a plasmon. The lowest zero that is sharp, or has little loss, is the plasmon at 11.02 eV.", "Up to 8 eV, the mean ε₂ of the transitions between bands has a local peak of 24 at 4.3 eV. For light polarised in the direction in which the crystal conducts best, the ε₂ of the transitions between bands is already over 1 at 0.3 eV, the lowest energy that is looked at, so no onset is given. A clear window, in which it stays under 1 just above the plasmon, is looked for only where the plasmon lies under 5 eV.", "The absorption of a small sphere of it in water has no strong, clear peak between 0.5 and 5 eV, but rises to 24 μm² per μm³ by 5 eV. The sphere's plasmon needs ε₁ near −3.5 and a small ε₂.", "From 2.76 eV to 3.00 eV, ε₁ is negative for one polarisation and positive for another, and that is the widest of several such stretches. But to count as hyperbolic it has to be larger in size than ε₂ in both, and no such range is 0.05 eV wide. Within that stretch it comes nearest at 2.87 eV, where ε is −0.78 + 20i along b and 0.77 + 21i at 54° from a."]}, "run_times": {"this_property": ["r²SCAN single point with independent-particle optics (12 atoms, 400 k-points, 200-point k-mesh for the optics, 197 bands, k·p interpolation between the k-points): 85 s on 16 vCPUs (AMD EPYC)."]}}